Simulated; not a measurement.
{"formula": "CaScF5", "space_group": "C2/c", "property": "electric field gradients and quadrupole couplings", "method": {"name": "r²SCAN", "program": "dft", "known_error": "In our tests on 74 crystals, 83 quadrupole couplings of various elements lay typically 10% from the measured ones, and within 25% four times in five, though small ones can be far off."}, "notes": ["The gradients are for atoms at rest. Vzz is the tensor's principal value of largest size. A coupling is the size of eQVzz/h, for the isotope's tabulated quadrupole moment Q (Stone, IAEA, INDC(NDS)-0833, 2021). A site's number counts its element's sites in the structure's order.", "The remaining notes are on the crystal's structure and ground state.", "The gap of a halide in r²SCAN is typically 25 to 35% too narrow, by our tests."], "structure": {"cell": {"a": 9.204, "b": 6.637, "c": 7.815, "beta": 115.09}, "sites": [["Ca", "4e", 0, 0.4581, 0.25], ["Sc", "4a", 0, 0, 0], ["F", "4e", 0, 0.0909, 0.25], ["F", "8f", 0.0122, 0.3008, 0.9672], ["F", "8f", 0.236, 0.0239, 0.6225]], "relaxed_in": "r²SCAN", "starting_structure": "a calculated one from the Alexandria database"}, "values": {"sites": {"Ca": {"Vzz_1e21_V_per_m2": -3.26, "asymmetry": 0.29, "isotope": "43Ca", "quadrupole_coupling_size_MHz": 3.22, "highest_NQR_line_MHz": 0.684}, "Sc": {"Vzz_1e21_V_per_m2": 4.37, "asymmetry": 0.69, "Vzz_axis": "at 89° to its shortest bond (to F)", "isotope": "45Sc", "quadrupole_coupling_size_MHz": 23.3, "highest_NQR_line_MHz": 4.73}, "F1": {"Vzz_1e21_V_per_m2": -4.24, "asymmetry": 0.75}, "F2": {"Vzz_1e21_V_per_m2": -3.61, "asymmetry": 0.36}, "F3": {"Vzz_1e21_V_per_m2": 3.48, "asymmetry": 0.18}}}, "ground_state": {"method": "r²SCAN", "program": "dft", "energy_above_hull_meV_per_atom": 35, "magnetic_order": "none"}, "run_times": {"this_property": ["r²SCAN single point with electric field gradients (14 atoms, 192 k-points): 14 s on 4 vCPUs (AMD EPYC)."]}}